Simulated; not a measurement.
{"material": "anatase TiO₂ with 2 Al for Ti and 2 F for O in 8 formula units, in the lowest arrangement found, stress-free", "wanted": "its permittivity, soft modes and gap, as a capacitor's dielectric", "series": ["anatase TiO₂ with 2 Al for Ti in 8 formula units, made neutral, in the lowest arrangement found, stress-free: what makes it neutral changes", "anatase TiO₂ with n times 1 Al for Ti and 1 F for O, in the lowest arrangement found, stress-free: the share changes", "anatase TiO₂ with 2 M for Ti and 2 F for O in 8 formula units, in the lowest arrangement found, stress-free: M changes"], "method": "Plane-wave PAW DFT in VASP 6.6.1 (a patched build, r10), at 0 K and without spin, in a neutral periodic cell, Ti₆Al₂O₁₄F₂. It has a cutoff of 600 eV, mostly the GW potentials, a correction for Pulay stress, and 8 k-points, moved a quarter of a step off Γ. The learned potential PET-MAD relaxed all 90 distinct arrangements of the added and missing atoms. It then searched for distortions from 222 shaken starts, and PBEsol relaxed its lowest 6 minima and went on from the lowest. The arrangements had two searches, of which the second and longer favoured symmetric ones, and replaced the first only if PBEsol put it 3 meV per formula unit lower. As the cell repeats, its added Al atoms form endless sheets of sites under 4 Å apart. Each functional relaxed the atoms and the lattice itself, and went on downhill wherever a vibration at Γ was unstable, alone or with a strain, whose stiffness was taken from the learned potential. So only distortions with this cell's period were tried. Force constants are by central differences: along all 69 directions in PBEsol, and along the soft and polar ones (13 in r²SCAN+rVV10 and 13 in the LDA) in the others, with PBEsol's between the rest. Optical permittivities and Born charges are by perturbation theory, which VASP doesn't have for meta-GGAs. So each permittivity that is labelled r²SCAN+rVV10 has that functional's structure and forces, but PBEsol's optical part and Born charges on that structure. For fields of 1 MV/cm, the atoms are relaxed at fixed strain under the field's forces on their zero-field Born charges, with the symmetry that the field leaves. Gaps are on a finer mesh through Γ. A hybrid's is for the r²SCAN+rVV10 structure, as PBEsol's gap there plus the hybrid's change from it on a coarse mesh. The dielectric-dependent hybrid is PBE0 with its share of exact exchange set to 1 over PBEsol's mean optical permittivity there.", "definitions": "Permittivities are relative and at fixed strain, for one domain with classical ions at 0 K, and have no part from moving walls, hopping defects or carriers. a, b and c are the conventional axes of the ideal anatase structure, as this cell deforms them. Where it shears them, values along a, b and c are along the three perpendicular directions that lie nearest to them. A mean is a third of the trace. A numerical range is for every force constant being 0.1 eV/Å² stiffer or softer, and a permittivity is given as over a value where a direction that carries a dipole is too flat to resolve. The permittivity between two fields is the change in electric displacement over the change in field, each applied to the relaxed cell. An axis's soft mode is the lowest transverse vibration that gives at least a tenth of the ions' permittivity along it, or else the one that gives most. Where several give about a tenth, a slight change in the forces can change which that is. A negative frequency is an imaginary one. A polar distortion is one that allows a polarisation which the ions on their ideal sites wouldn't, and may be only a dopant's off-centring. Shifts are from the nearest ideal sites, less the anions' mean shift. Their polarisation has no part from the electrons, and includes that of the atoms that move around a dopant or vacancy, which isn't ferroelectricity. Space groups hold within 0.012 Å, and coordinations are Hoppe's effective ones. A cell's framework is the bonds of the cations on Ti's sites, up to 1.3 times each one's mean length. The cell counts as its phase while it keeps most of the ideal framework's bonds, gains few others, and keeps roughly its shape, so it may be tilted, distorted, or rebuilt around a dopant.", "known_errors": ["Against measurements, where the first method is judged by marks that were set beforehand. In these checks alone, a cell with any polar distortion counts as having a 1/ε of 0, since none of the measured crystals is ferroelectric.", "1/ε of rutile, anatase, SnO₂ and GeO₂ at room temperature, in r²SCAN+rVV10, PBEsol and the LDA: 7 values are off by a mean 27%, 31% and 21%, or with signs −23%, −31% and −19% (mark 20%). That misses.", "1/ε of rutile, titanates and BaZrO₃ under 50 K, in r²SCAN+rVV10, PBEsol and the LDA: 6 values are off by a mean 32%, 49% and 31%, or with signs −27%, −49% and −2.7% (mark 20%). That misses.", "1/ε between undoped oxides or their axes, in r²SCAN+rVV10, PBEsol and the LDA: 20 changes are off by 23%, 24% and 26% of their mean size (mark 50%); the sign is right in 20, 20 and 20 of 20 (mark 80%). That passes. Scored again afterwards, with each polar cell's own permittivity: 20 changes are off by 24%, 26% and 26% of their mean size; the sign is right in 20, 19 and 20 of 20.", "1/ε with doping or alloying, in rutile, perovskites and MgO, where Al in rutile has only a sign, in r²SCAN+rVV10, PBEsol and the LDA: 7 changes are off by 132%, 122% and 136% of their mean size (mark 50%); the sign is right in 8, 5 and 7 of 10 (mark 80%). That misses. Scored again afterwards, with each polar cell's own permittivity: 7 changes are off by 62%, 72% and 63% of their mean size; the sign is right in 8, 6 and 7 of 10.", "SrTiO₃'s permittivity between ±1 MV/cm at room temperature, from a fit that is probably extrapolated, and which of two directions in rutile a field lowers more, in r²SCAN+rVV10, PBEsol and the LDA: 1 value is off by 39%, 54% and 17%, or with signs 39%, 54% and 17% (mark 30%); the sign is right in 1, 1 and 1 of 1 (mark 100%). That misses.", "Undoped oxides' soft modes at room temperature, in r²SCAN+rVV10, PBEsol and the LDA: 11 values are off by a mean 17%, 27% and 15%, or with signs −14%, −27% and −9% (mark 15%). That misses.", "Undoped oxides' lattice constants at room temperature, in r²SCAN+rVV10, PBEsol and the LDA: 12 values are off by a mean 0.2%, 0.3% and 1.2%, or with signs −0.2%, −0.3% and −1.2% (mark 0.5%). That passes.", "Undoped oxides' optical permittivity, which for the first method is PBEsol's on its structure, in r²SCAN+rVV10, PBEsol and the LDA: 7 values are off by a mean 15%, 16% and 15%, or with signs 15%, 16% and 15% (mark 10%). That misses.", "Undoped oxides' gaps, mostly optical ones, in HSE06, the dielectric-dependent hybrid, r²SCAN+rVV10, PBEsol and the LDA: 18 values are off by a mean 8%, 6%, 29%, 42% and 40%, or with signs −2.6%, 3.0%, −29%, −42% and −40% (mark 10%); 11 changes are off by 38%, 20%, 38%, 48% and 43% of their mean size (mark 50%); the sign is right in 10, 11, 10, 9 and 10 of 11 (mark 80%). That passes.", "A ferroelectric cell's permittivity is that of one frozen domain. So a dopant or strain that makes it more polar can lower it here, and yet raise it at room temperature, by bringing the Curie point nearer. No such permittivity has a check against measurements.", "A finer k-mesh moved a soft mode's force constant by up to 0.1 eV/Å² in rutile, anatase and SrTiO₃, which is about 3% of a permittivity of 100, and 30% of one of 1,000. Equivalent axes can differ by as much. Four cases were repeated whole on finer meshes, which moved their gaps by under 1%.", "In the first 63 repeats in Quantum ESPRESSO, with other potentials, PBEsol's 1/ε differed by a median 3%. Soft crystals differed more: KTaO₃'s permittivity was about 330 here and 2,500 there, and BaO's 109 and 75.", "A doped cell is one arrangement, and not an average over them. So the arrangement, and the cell's shape, can decide the sign of a change, and of a trend with the share.", "The learned potential slightly favours polar forms. Of the first 135 cells that were searched again from another seed, two ended lower, by 1 and 4 meV per formula unit. "], "static_permittivity_along_a_b_c": {"r²SCAN+rVV10": [36.8, 36.8, 14.3], "PBEsol": [40.3, 40.3, 15.0], "LDA": [34.9, 34.9, 14.3]}, "mean_static_permittivity": {"r²SCAN+rVV10": 29.3, "PBEsol": 31.9, "LDA": 28.1}, "principal_static_permittivities": {"r²SCAN+rVV10": [14.3, 35.7, 37.9], "PBEsol": [15.0, 39.4, 41.3], "LDA": [14.3, 34.2, 35.7]}, "optical_permittivity_along_a_b_c": {"PBEsol on the r²SCAN+rVV10 structure": [5.72, 5.72, 4.74], "PBEsol": [5.7, 5.7, 4.74], "LDA": [5.74, 5.74, 4.75]}, "along b (the most polarisable axis in PBEsol)": {"static_permittivity's_numerical_range": {"r²SCAN+rVV10": [36.1, 37.7], "PBEsol": [39.5, 41.2], "LDA": [34.4, 35.7]}, "permittivity_between_fields_of_±1_MV_per_cm": {"r²SCAN+rVV10": 36.8, "PBEsol": 39.8, "LDA": 34.8}, "polarisation_gained_in_each_field_uC_per_cm2": {"r²SCAN+rVV10": [3.17, 3.17], "PBEsol": [3.43, 3.43], "LDA": [2.99, 2.99]}, "energy_stored_in_each_field_J_per_cm3": {"r²SCAN+rVV10": [1.59, 1.59], "PBEsol": [1.69, 1.69], "LDA": [1.5, 1.5]}}, "soft_mode_along_a_b_c_per_cm": {"r²SCAN+rVV10": [245, 245, 299], "PBEsol": [233, 233, 286], "LDA": [239, 239, 301]}, "its_share_of_the_ions'_permittivity": {"r²SCAN+rVV10": [0.14, 0.14, 0.26], "PBEsol": [0.14, 0.14, 0.26], "LDA": [0.13, 0.13, 0.22]}, "the_cell's_lowest_and_highest_optical_vibration_per_cm": {"PBEsol": [64, 838]}, "gap_eV": {"r²SCAN+rVV10": 2.54, "PBEsol": 2.12, "LDA": 2.06, "HSE06": 3.71, "dielectric-dependent hybrid": 3.84}, "dielectric-dependent_hybrid's_share_of_exact_exchange": 0.185, "space_group": {"r²SCAN+rVV10": "P222_1", "PBEsol": "P222_1", "LDA": "P222_1"}, "a_b_c_A": {"r²SCAN+rVV10": [3.734, 3.734, 9.524], "PBEsol": [3.734, 3.734, 9.564], "LDA": [3.705, 3.705, 9.472]}, "angles_deg": {"r²SCAN+rVV10": [90.0, 90.0, 89.9], "PBEsol": [90.0, 90.0, 90.0], "LDA": [90.0, 90.0, 89.9]}, "volume_per_formula_unit_A3": {"r²SCAN+rVV10": 33.2, "PBEsol": 33.35, "LDA": 32.51}, "mean_polar_shift_of_Ti_along_a_b_c_A": {"r²SCAN+rVV10": [0.0, 0.0, 0.0], "PBEsol": [0.0, 0.0, 0.0], "LDA": [0.0, 0.0, 0.0]}, "what_explains_them_in_r²SCAN+rVV10": {"by_element": {"Ti": {"mean_bond_A": 1.933, "shortest_bond_A": 1.875, "coordination": 5.7, "largest_shift_A": 0.12, "mean_PBEsol_born_charge_along_a_b_c_e": [6.39, 6.39, 4.53]}, "Al": {"mean_bond_A": 1.868, "shortest_bond_A": 1.824, "coordination": 5.8, "largest_shift_A": 0.12, "mean_PBEsol_born_charge_along_a_b_c_e": [2.79, 2.79, 4.19]}, "O": {"largest_shift_A": 0.15, "mean_PBEsol_born_charge_along_a_b_c_e": [-2.96, -2.96, -2.28]}, "F": {"largest_shift_A": 0.21, "mean_PBEsol_born_charge_along_a_b_c_e": [-1.25, -1.25, -1.81]}}, "framework's_bonds": {"ideal": 48, "lost": 0, "new": 0}, "valence_edge": {"over_the_mean_potential_at_the_oxygen_cores_eV": 122.33, "elements'_shares": {"O": 0.96}}, "conduction_edge": {"over_the_mean_potential_at_the_oxygen_cores_eV": 124.87, "elements'_shares": {"Ti": 0.98}}}, "changes": {"from": "anatase TiO₂, stress-free", "1000 over the mean static permittivity": {"r²SCAN+rVV10": 13.1, "PBEsol": 12.1, "LDA": 13.2, "methods_agree_on_the_sign": "yes"}, "the permittivity between fields of ±1 MV/cm along the most polarisable axis": {"r²SCAN+rVV10": -20.5, "PBEsol": -22.8, "LDA": -18.3, "methods_agree_on_the_sign": "yes"}, "the gap, in eV": {"r²SCAN+rVV10": -0.01, "PBEsol": -0.02, "LDA": -0.05, "HSE06": 0.02, "dielectric-dependent hybrid": 0.34, "methods_agree_on_the_sign": "no"}}, "r²SCAN+rVV10_structure": {"cell_A": [[3.736, 3.736, 0.0], [3.732, -3.732, 0.0], [0.0, 0.0, -9.524]], "fractional_positions": {"Ti": "0.0000 0.5096 0.5000; 0.5000 0.9904 0.5000; 0.2500 0.2500 0.2547; 0.2500 0.7500 0.7628; 0.7500 0.2500 0.7453; 0.7500 0.7500 0.2372", "Al": "0.0000 0.9782 0.0000; 0.5000 0.5218 0.0000", "O": "0.9944 0.5008 0.2910; 0.0056 0.5008 0.7090; 0.9887 0.0060 0.8061; 0.5056 0.9992 0.2910; 0.2500 0.2500 0.4533; 0.4944 0.9992 0.7090; 0.0113 0.0060 0.1939; 0.2500 0.7500 0.5421; 0.2500 0.7500 0.9619; 0.5113 0.4940 0.8061; 0.7500 0.2500 0.5467; 0.7500 0.7500 0.0381; 0.7500 0.7500 0.4579; 0.4887 0.4940 0.1939", "F": "0.2500 0.2500 0.0198; 0.7500 0.2500 0.9802"}}, "run_times": ["a search with the learned potential PET-MAD (24 atoms): 122 s on 16 vCPUs (AMD EPYC).", "a search with the learned potential PET-MAD (24 atoms): 149 s on 32 vCPUs (Intel Xeon).", "PBEsol relaxation in VASP, 7 runs (24 atoms): 87 to 143 s each on 16 vCPUs (AMD EPYC, Intel Xeon).", "PBEsol forces on displaced atoms in VASP, 2 runs (24 atoms): 1,012 to 1,118 s each on 16 vCPUs (AMD EPYC).", "r²SCAN+rVV10 relaxation in VASP (24 atoms): 500 s on 16 vCPUs (Intel Xeon).", "PBEsol permittivity and Born charges by perturbation theory in VASP, 2 runs (24 atoms): 449 to 464 s each on 16 vCPUs (AMD EPYC, Intel Xeon).", "r²SCAN+rVV10 forces on displaced atoms in VASP, 2 runs (24 atoms): 585 to 640 s each on 16 vCPUs (Intel Xeon).", "r²SCAN+rVV10 relaxation under constant forces in VASP (24 atoms): 694 s on 16 vCPUs (AMD EPYC).", "r²SCAN+rVV10 levels on a fine mesh in VASP (24 atoms): 382 s on 16 vCPUs (AMD EPYC).", "PBEsol relaxation under constant forces in VASP (24 atoms): 122 s on 16 vCPUs (AMD EPYC).", "PBEsol levels on a fine mesh in VASP, 2 runs (24 atoms): 202 to 258 s each on 16 vCPUs (AMD EPYC, Intel Xeon).", "LDA relaxation in VASP (24 atoms): 271 s on 16 vCPUs (AMD EPYC).", "LDA forces on displaced atoms in VASP (24 atoms): 489 s on 16 vCPUs (AMD EPYC).", "LDA permittivity and Born charges by perturbation theory in VASP (24 atoms): 434 s on 16 vCPUs (AMD EPYC).", "LDA relaxation under constant forces in VASP (24 atoms): 107 s on 16 vCPUs (Intel Xeon).", "LDA levels on a fine mesh in VASP (24 atoms): 270 s on 16 vCPUs (AMD EPYC).", "HSE06 single point in VASP (24 atoms): 654 s on 32 vCPUs (AMD EPYC).", "dielectric-dependent hybrid single point in VASP (24 atoms): 359 s on 32 vCPUs (Intel Xeon)."]}